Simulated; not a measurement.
{"formula": "Sc8HfZr2", "space_group": "C2/m", "property": "magnetic moments under pressure", "method": {"name": "r²SCAN, from cells of slightly less and more volume with the shape and atoms relaxed, at 0 K", "program": "dft", "known_error": "In our tests of r²SCAN on three strongly magnetic metals, the net moment's fall with pressure was within 12% of the measured one in two of them, but three times too small in YFe₂, and in 29 crystals whose d ln m/d ln V was 1 or more, another meta-GGA found no magnetic order in half, and typically differed by a factor of two in the rest."}, "notes": ["The values leave out spin–orbit coupling."], "caution": "The crystal's structure or ground state is in some doubt; see the notes after the results.", "values": {"log_moment_slope_with_log_volume": 5.27, "hydrostatic_bulk_modulus_GPa": 59.5}, "structure": {"cell": {"a": 16.64, "b": 4.592, "c": 7.253, "beta": 104.92}, "sites": [["Sc", "4i", 0.0873, 0, 0.4495], ["Sc", "4i", 0.1758, 0, 0.9051], ["Sc", "4i", 0.2748, 0, 0.3643], ["Sc", "4i", 0.3692, 0, 0.8247], ["Hf", "2a", 0, 0, 0], ["Zr", "4i", 0.4568, 0, 0.2671]], "relaxed_in": "r²SCAN", "starting_structure": "a calculated one from the Alexandria database"}, "ground_state": {"method": "r²SCAN", "program": "dft", "energy_above_hull_meV_per_atom": 79, "magnetic_order": "antiferromagnetic"}, "notes_on_the_results": {"notes": ["With 2% less and more volume (steps of 0.02 in ln V), and the shape and atoms relaxed, in the same magnetic order, the pressure changes by +1.22 and −1.16 GPa, which is a bulk modulus of 59.5 GPa. Each 1% of volume changes a by 0.32%, b by 0.36% and c by 0.32%, and the angles too.", "The integral of the spin density's size, which is 0.37 μB per atom, changes by −11.77% when squeezed and by +9.30% when stretched, so d ln m/d ln V is 5.27.", "The remaining notes are on the crystal's structure and ground state.", "DFT often gives a metal weak moments that the real one lacks, so this one's may not be real."]}, "run_times": {"this_property": ["r²SCAN relaxation in a fixed cell, 9 runs (22 atoms, 180 k-points, spin-polarised): from 3.0 min (1 step) to 7.2 min (3 steps) on 16 vCPUs (Intel Xeon), summing to 45 min."]}}